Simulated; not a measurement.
{"formula": "NaCo2(SO3)2(OH)·H2O", "space_group": "P-1", "property": "magnetic ground state among collinear orders", "method": {"name": "r²SCAN+U+rVV10 (U = 2.3 eV on Co)", "program": "dft", "known_error": "On oxides and halides with a U in our tests, it told rightly whether a magnet has a net moment or is an antiferromagnet in 158 of 184, missed measured ordered moments by 0.3 μB on average, and gave an order to 10 of 11 that really have none. Its competing phases and elements may have used one too. Put on one zero, their energies agreed within 0.13 meV per atom in nine of ten, but about one magnetic run in fifty ended in another state."}, "notes": ["The moments are spins alone, and a site's is that within a sphere whose radius is about 0.4 of its atom's shortest bond.", "A label such as Co1 counts that element's sites, in the structure's order.", "In our tests on oxides, the gap in r²SCAN with a U missed measured ones by 0.5 eV on average, and was about as often too wide as too narrow."], "caution": "Some of these results are doubtful; see the notes after them.", "values": {"magnetic_order": "ferrimagnetic", "kind_of_order_is_decided_in_this_method": true, "net_moment_μB_per_formula_unit": 0.0, "site_moments_μB": {"Co1": 2.62, "Co2": 2.63, "Co3": -2.61, "O4": 0.04, "O8": -0.04}, "list_of_orders": [{"order": "spins opposed in none of the Co1–Co2 pairs at 3.14 Å, all of the Co3–Co3 pairs at 3.26 Å, all of the Co2–Co3 pairs at 3.55 Å and all of the Co3–Co3 pairs at 5.64 Å", "energy_meV_per_magnetic_atom": -8.7}, {"order": "spins opposed in none of the Co1–Co2 pairs at 3.14 Å, all of the Co3–Co3 pairs at 3.26 Å, all of the Co2–Co3 pairs at 3.55 Å and none of the Co3–Co3 pairs at 5.64 Å", "energy_meV_per_magnetic_atom": -8.6}, {"order": "spins opposed in none of the Co1–Co2 pairs at 3.14 Å, none of the Co3–Co3 pairs at 3.26 Å, all of the Co2–Co3 pairs at 3.55 Å and all of the Co3–Co3 pairs at 5.64 Å", "energy_meV_per_magnetic_atom": -8.5}, {"order": "the ground state's order (spins opposed in none of the Co1–Co2 pairs at 3.14 Å, none of the Co3–Co3 pairs at 3.26 Å, all of the Co2–Co3 pairs at 3.55 Å and none of the Co3–Co3 pairs at 5.64 Å)", "energy_meV_per_magnetic_atom": -8.3}, {"order": "spins opposed in all of the Co1–Co2 pairs at 3.14 Å, all of the Co3–Co3 pairs at 3.26 Å, all of the Co2–Co3 pairs at 3.55 Å and all of the Co3–Co3 pairs at 5.64 Å", "energy_meV_per_magnetic_atom": -4.1}, {"order": "parallel spins", "energy_meV_per_magnetic_atom": 0}]}, "structure": {"cell": {"a": 6.283, "b": 7.711, "c": 8.779, "alpha": 100.19, "beta": 109.44, "gamma": 112.18}, "sites": [["Na", "2i", 0.0752, 0.1807, 0.4131], ["Co", "1a", 0, 0, 0], ["Co", "1d", 0.5, 0, 0], ["Co", "2i", 0.3169, 0.8293, 0.3085], ["H", "2i", 0.0519, 0.5541, 0.771], ["H", "2i", 0.1147, 0.7116, -0.0029], ["H", "2i", 0.2002, 0.4495, 0.2258], ["S", "2i", 0.2527, 0.2573, 0.7993], ["S", "2i", 0.4352, 0.6938, 0.6531], ["O", "2i", 0.0172, 0.8359, 0.351], ["O", "2i", 0.09, 0.5135, 0.201], ["O", "2i", 0.2107, 0.8519, 0.0695], ["O", "2i", 0.2289, 0.0791, 0.8672], ["O", "2i", 0.2891, 0.2565, 0.2308], ["O", "2i", 0.3186, 0.741, 0.7727], ["O", "2i", 0.4121, 0.2592, 0.702], ["O", "2i", 0.4717, 0.8581, 0.5716]], "relaxed_in": "r²SCAN+U+rVV10 (U = 2.3 eV on Co)", "starting_structure": "a measured one from the Crystallography Open Database"}, "ground_state": {"method": "r²SCAN+U+rVV10", "program": "dft", "energy_above_hull_meV_per_atom": 78}, "notes_on_the_results": {"notes": ["By their coarse meshes of k-points, the list's energies can be several meV off.", "One compound that might be among its lowest competing phases, Co₉S₈ (structure by analogy, space group C222, with 34 atoms in its primitive cell), went uncalculated, so the energy above the hull may be too low.", "Its opposed Co moments are equal, as in an antiferromagnet, and it counts as ferrimagnetic only because no symmetry relates their sites. Spins are parallel out to 3.27 Å, and opposed in all of the Co2–Co3 pairs at 3.55 Å and in all of the Co1–Co3 pairs at 3.56 Å.", "No state is clearly lower than this one, of those found from 21 collinear starts. The list's distances and energies, per Co, are from rougher runs with fewer k-points, on the structure relaxed from parallel spins. With the two compared states relaxed and with the full k-points, this state lies 8.5 meV per Co below parallel spins. The list leaves out further states, from −4.4 up.", "The electrons with a U may settle in several states, and this is the lowest that a search found in this cell."]}}